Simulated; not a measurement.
{"formula": "KBa2BiO5", "space_group": "Immm", "property": "spin–orbit splittings at the band edges", "method": {"name": "r²SCAN with spin–orbit coupling", "program": "dft", "known_error": "In our tests on 11 semiconductors with no atom heavier than tellurium, r²SCAN's split-off energies were typically 5% under the measured ones (in Carrier and Wei, arXiv:cond-mat/0403409), while its gaps are usually too narrow, and its spin splittings have had only one test against measurement (Sakano et al., arXiv:1205.3005)."}, "notes": ["The bands, and so the gap, were made self-consistent with spin–orbit coupling, with no atom moved.", "The crystal has an inversion, which with time reversal keeps every level twofold, so no band's spins are split.", "Coordinates of k are in the reciprocal axes of the conventional cell.", "The remaining notes are on the crystal's structure and ground state.", "The gap in r²SCAN is typically 20 to 30% too narrow, by our tests."], "values": {"r²SCAN_gap_without_the_coupling_eV": 2.02, "r²SCAN_gap_with_the_coupling_eV": 2.05, "valence_top_at": "zone-boundary point k = (0.5, 0, 0.5)", "conduction_bottom_at": "Γ", "valence_spin_splitting_meV": 0, "valence_spin_splitting_coefficient_α_eV_Å": 0, "conduction_spin_splitting_meV": 0, "conduction_spin_splitting_coefficient_α_eV_Å": 0}, "structure": {"cell": {"a": 4.28, "b": 6.478, "c": 12.221}, "sites": [["K", "2a", 0, 0, 0], ["Ba", "4j", 0.5, 0, 0.2764], ["Bi", "2c", 0.5, 0.5, 0], ["O", "2d", 0.5, 0, 0.5], ["O", "8l", 0, 0.2203, 0.3726]], "relaxed_in": "r²SCAN", "starting_structure": "a calculated one from the Alexandria database"}, "ground_state": {"method": "r²SCAN", "program": "dft", "energy_above_hull_meV_per_atom": 42, "magnetic_order": "none"}, "notes_on_the_results": {"notes": ["Without the coupling, neither edge is a threefold level that lies clear of the other bands, so no split-off energy is given."]}, "run_times": {"this_property": ["r²SCAN+SOC single point with band energies (9 atoms, 72 k-points, with a search for the band edges over many further k-points): 7 s on 16 vCPUs (AMD EPYC)."]}}